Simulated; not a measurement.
{"formula": "CoTe2I", "space_group": "P-1", "property": "relaxed structure and formation energy", "method": {"name": "r²SCAN+rVV10", "program": "dft", "known_error": "On layered crystals in our tests, it missed measured formation enthalpies by 0.08 eV per atom and volumes by 1.9% on average. Its competing phases and elements may have used any of our builds. Put on one zero, their energies agreed within 0.13 meV per atom in nine of ten, but about one magnetic run in fifty ended in another state."}, "notes": ["A learned potential took the relaxation's first steps, and DFT finished it. No distortion of lower symmetry was looked for, except any that an order of spins or orbitals brings, so the crystal may be unstable against one.", "The values with spin–orbit coupling rest on a further run, with no atom moved. All the others leave it out.", "The hull is built from a list of measured and predicted phases of these elements, in the same method. Most of those were relaxed by a learned potential and then loosely by DFT, which in a few left the potential's cell as it was.", "In our tests the cohesive energies of 22 transition metals missed by 0.4 eV per atom on average, and a compound carries its elements' errors in proportion.", "The states at the Fermi level are averaged over about 0.1 eV.", "A label such as Te1 counts that element's sites, in the structure's order.", "Our list of phases has no other structure of this formula, so none was compared."], "caution": "Some of these results are doubtful; see the notes after them.", "values": {"formation_energy_eV_per_atom": -0.13, "energy_above_hull_meV_per_atom": 52, "cohesive_energy_eV_per_atom": 2.99, "band_gap_eV": 0.0, "states_at_fermi_level_per_eV_per_atom": 0.5, "unenhanced_sommerfeld_coefficient_mJ_per_K2_per_mol_of_atoms": 1.18, "density_g_per_cm3": 7.0, "volume_Å3_per_atom": 26.14, "magnetic_order": "none", "formation_energy_with_spin_orbit_eV_per_atom": -0.134, "band_gap_with_spin_orbit_eV": 0.0, "states_at_fermi_level_with_spin_orbit_per_eV_per_atom": 0.45, "dimensions_of_bonding": 2, "is_polar": false, "nearest_neighbours_Å": {"Co–Te": 2.5, "Co–I": 2.59}, "neighbours": {"Co": "5 Te (1 at 2.50, 1 at 2.55 and 3 at 2.56 Å) and 1 I at 2.59 Å [CoTe₅I octahedron, angles 82 to 98°]", "Te1": "3 Co (1 at 2.50 and 2 at 2.56 Å)", "Te2": "2 Co at 2.55 and 2.56 Å (98° apart) and 1 Te at 2.85 Å", "I": "1 Co at 2.59 Å"}, "shortest_distances_of_other_pairs_Å": {"Co–Co": 3.83}, "lowest_mixture_of_other_formulas": [{"formula": "CoTe2", "space_group": "Pnnm", "share_of_atoms": 0.675, "formation_energy_eV_per_atom": -0.192, "structure_is_from": "the Materials Project"}, {"formula": "TeI4", "space_group": "Pnma", "share_of_atoms": 0.25, "formation_energy_eV_per_atom": -0.13, "structure_is_from": "the Materials Project"}, {"formula": "CoI2", "space_group": "I-42d", "share_of_atoms": 0.075, "formation_energy_eV_per_atom": -0.259, "structure_is_from": "our own calculations"}], "energy_above_that_mixture_meV_per_atom": 52}, "structure": {"cell": {"a": 3.843, "b": 6.724, "c": 8.603, "alpha": 80.4, "beta": 84.17, "gamma": 72.86}, "sites": [["Co", "2i", 0.1898, 0.1865, 0.3449], ["Te", "2i", 0.1766, 0.0787, 0.6376], ["Te", "2i", 0.4455, 0.5513, 0.6564], ["I", "2i", 0.2354, 0.2409, 0.039]], "relaxed_in": "r²SCAN+rVV10", "before_relaxation": {"source": "a calculated one from the Alexandria database", "space_group": "P-1", "cell": {"a": 3.757, "b": 6.745, "c": 11.092, "alpha": 82.57, "beta": 84.36, "gamma": 73.94}, "sites": [["Co", "2i", 0.196, 0.1785, 0.3794], ["Te", "2i", 0.1738, 0.0923, 0.606], ["Te", "2i", 0.4351, 0.556, 0.6237], ["I", "2i", 0.2432, 0.2208, 0.1438]]}}, "notes_on_the_results": {"notes": ["The crystal's relaxation moved far from the starting structure.", "Through its 5 Te and 1 I, Co shares edges with 4 Co.", "The strongest bonds, judged by their lengths, form layers, and the shortest contact between those is I–I at 3.41 Å.", "The formation energy is relative to ferromagnetic fcc Co (lower in r²SCAN+rVV10 than its usual form), trigonal Te and solid I₂.", "The CoI₂ in the mixture lies 16 meV per atom below a measured form, which is in space group P-3m1 (COD 9009100).", "No lower state came from starting with parallel or opposed spins."]}, "run_times": {"relaxation_and_ground_state": ["The learned potential PET-OMat, first guess at the structure, which DFT may not use (8 atoms): 8 s on 4 vCPUs (AMD EPYC).", "r²SCAN+rVV10 single point (8 atoms, 36 k-points, spin-polarised): 48 s on 4 vCPUs (Intel Xeon).", "r²SCAN+rVV10 single point, 20 runs (light settings): from 10 s (8 atoms, 240 k-points) to 58 s (16 atoms, 120 k-points, spin-polarised) on 16 vCPUs, summing to 11 min.", "r²SCAN+rVV10 relaxation, 5 runs: from 27 s (8 atoms, 200 k-points, 8 steps) to 2.1 min (16 atoms, 96 k-points, spin-polarised, 12 steps) on 16 vCPUs (Intel Xeon), summing to 7.1 min.", "r²SCAN+rVV10 single point with band energies (8 atoms, 200 k-points, bands at 574 k-points): 31 s on 16 vCPUs (Intel Xeon).", "r²SCAN+rVV10 single point with density of states (8 atoms, 120 k-points, 960-point k-mesh for the density of states): 17 s on 16 vCPUs (Intel Xeon).", "r²SCAN+rVV10+SOC single point with density of states (8 atoms, 120 k-points, 960-point k-mesh for the density of states): 1.9 min on 16 vCPUs (Intel Xeon).", "Together these used 5.6 vCPU-hours."]}}